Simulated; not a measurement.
{"formula": "FeGe", "space_group": "P2_13", "property": "relaxed structure and ground state", "method": {"name": "OFR2", "program": "VASP 6.6.1", "in_general": "The crystal is relaxed with density functional theory in VASP, a plane-wave PAW code, using OFR2, a meta-GGA functional that takes the density's Laplacian in place of the orbitals' kinetic energy, with spin. DFT starts from a learned potential's guess (PET-MAD or PET-OMat) where that lies near the starting structure, and from the starting structure too where the guess goes far. A few collinear magnetic orders are tried wherever a moment survives, and the relaxation keeps the starting symmetry unless such an order lowers it. All this is at 0 K, for perfectly ordered crystals, without zero-point energy, spin–orbit coupling, a Hubbard U or long-range dispersion forces. VASP gives the energies, forces and stresses, and our own optimiser moves the atoms and the cell, with the stress corrected for the finite cutoff. In our tests 14 of 17 magnets with up to four atoms gave a result, for 4 to 38 core-hours each, and most larger ones hadn't after three hours on 16 CPUs. Its stress missed its energy's slope by enough to move the volumes of elemental H, Mn and Fe by 4 to 5%, and its forces on Zr were noisy by up to 0.08 eV/Å. Two elements that it doesn't take here converged in it to energies that seem too low by over 0.1 eV per atom, and a compound could do the same.", "caveats": ["In our tests this functional took one or more elements, which it isn't run on, to energies that seem too low by over 0.1 eV per atom. A compound could do the same."]}, "values": {"volume_Å3_per_atom": 12.22, "density_g_per_cm3": 8.73, "formation_energy_eV_per_atom": -0.028, "band_gap_eV": 0.0, "magnetic_order": "ferromagnetic", "net_spin_moment_μB_per_formula_unit": 1.05, "largest_atomic_spin_moment_μB": 1.17}, "structure": {"cell": {"a": 4.606}, "sites": [["Fe", "4a", 0.1151, 0.1151, 0.1151], ["Ge", "4a", 0.4084, 0.4084, 0.4084]], "relaxed_in": "OFR2", "starting_structure": "a measured one from the Crystallography Open Database", "before_relaxation": {"space_group": "P2_13", "cell": {"a": 4.689}, "sites": [["Fe", "4a", 0.115, 0.115, 0.115], ["Ge", "4a", 0.408, 0.408, 0.408]]}}, "measured": ["Measured at an unlisted temperature: a = 4.689 Å (Lebech et al., Journal of Physics: Condensed Matter 1, 6105, 1989; COD 1524803). The relaxed volume is 5.2% smaller. In the measured cell, the relaxed fractional coordinates put every atom within 0.01 Å of its measured place."], "notes_on_the_results": {"notes": ["Relaxed FeGe: space group P2_13, 8 atoms in the primitive cell, 12.22 Å³ per atom, 8.73 g/cm³", "Neighbours: Fe has 7 Ge (1 at 2.34, 3 at 2.39 and 3 at 2.59 Å) and 6 Fe at 2.82 Å. Ge has 7 Fe (1 at 2.34, 3 at 2.39 and 3 at 2.59 Å). The shortest Ge–Ge distance is 2.85 Å.", "Formation energy: −0.028 eV per atom, from ferromagnetic bcc Fe (space group Im-3m) and Ge (space group Fd-3m).", "Magnetism: ferromagnetic, with a net moment of 1.05 μB per formula unit (μ₀M = 0.502 T). The moments within atomic spheres, whose radii are about 0.4 of each atom's shortest bond and so grow with it, are Fe 1.17, Ge −0.05 μB.", "This is the lowest state found from 14 collinear starts. On the structure relaxed from parallel spins, rougher runs with fewer k-points give the states these energies in meV per Fe, by the share of Fe–Fe pairs that are opposed: parallel, 0; 1/3 at 2.82 Å, 2/3 at 4.21 Å and 1/3 at 4.41 Å, +17.6; 1/3 at 2.82 Å, 2/3 at 4.21 Å and 2/3 at 4.41 Å, +25; 2/3 at 2.82 Å, 2/3 at 4.21 Å and 2/3 at 4.41 Å (0.9 μB on Fe), +35. With each relaxed and with the full k-points, the best other state lies 5.2 meV per Fe higher. The list leaves out further states, from +54 up.", "Band gap (OFR2): none, so it is a metal. The density of states at the Fermi level, averaged over about 0.1 eV, is 0.73 per eV per atom. Its spin polarisation is 78%, in favour of the minority spin."]}, "run_times": {"this_calculation": ["VASP, OFR2 single point, 6 runs (8 atoms, light settings): from 2.2 min (250 k-points) to 6.7 min (250 k-points, spin-polarised) on 4 vCPUs (AMD EPYC), summing to 27 min.", "VASP, OFR2 single point, 12 runs (spin-polarised): from 2.6 min (8 atoms, 250 k-points, light settings) to 21 min (8 atoms, 432 k-points) on 16 vCPUs, summing to 2.6 h.", "VASP, OFR2 single point, 2 runs (16 atoms, 216 k-points, spin-polarised): 30 to 39 min each on 32 vCPUs.", "The learned potential PET-OMat, finite-difference Hessian to precondition DFT's relaxation, 4 runs: from 9 s (8 atoms) to 14 s (16 atoms) on 4 vCPUs (Intel Xeon), summing to 45 s.", "VASP, OFR2 relaxation (8 atoms, 250 k-points, spin-polarised, 4 steps): 30 min on 16 vCPUs (AMD EPYC).", "VASP, OFR2 relaxation, 3 runs (16 atoms, spin-polarised): from 1.9 h (90 k-points, 8 steps) to 2.8 h (100 k-points, 5 steps) on 32 vCPUs, summing to 6.8 h.", "VASP, OFR2 single point with band energies (8 atoms, 432 k-points, bands at 69 k-points, spin-polarised): 7.2 min on 16 vCPUs (AMD EPYC).", "Together these used 306 vCPU-hours."]}}